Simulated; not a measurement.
{"formula": "BaPaBr6", "space_group": "C2/m", "property": "band gap", "method": {"name": "HSE06, without phonons or spin–orbit coupling", "program": "dft", "known_error": "We have no test on such magnets, and in our tests on four magnetic dioxides of actinides HSE06 missed the measured gap by 0.3 eV on average."}, "notes": ["The least direct gap is taken within one spin.", "Spin–orbit coupling, which is left out, splits a partly filled f shell, and may change this gap markedly.", "Coordinates of k are in the reciprocal axes of the conventional cell.", "The remaining notes are on the crystal's structure and ground state.", "Few compounds of Pa have been made, so a missing competing phase is likelier than usual.", "A partly filled 5f shell has several states in r²SCAN, and a calculation can end in one that is up to 0.1 eV per atom above the lowest, with another gap and another ranking of the magnetic orders.", "r²SCAN puts the filled 5f levels of protactinium too high and the empty ones too low, so the real gap may be much wider than r²SCAN's, as it was by 1.5 to 2 eV in our tests of three dioxides.", "r²SCAN+rVV10 can choose the wrong magnetic order, or give one to a crystal that really has none."], "caution": "The crystal's structure or ground state is in some doubt; see the notes after the results.", "values": {"band_gap_eV": 3.22, "gap_type": "indirect, but nearly direct", "valence_top_at": "Γ", "conduction_bottom_at": "zone-boundary point k = (0, 1, 0.5)", "least_direct_gap_eV": 3.23, "least_direct_gap_at": "zone-boundary point k = (0, 1, 0.5)", "band_gap_with_spin_orbit_eV": null}, "structure": {"cell": {"a": 7.718, "b": 11.376, "c": 7.223, "beta": 104.54}, "sites": [["Ba", "2a", 0, 0, 0], ["Pa", "2d", 0, 0.5, 0.5], ["Br", "4i", 0.225, 0, 0.6858], ["Br", "8j", 0.1868, 0.3292, 0.7541]], "relaxed_in": "r²SCAN+rVV10", "starting_structure": "a calculated one from the Alexandria database"}, "ground_state": {"method": "r²SCAN+rVV10", "program": "dft", "energy_above_hull_meV_per_atom": 57, "band_gap_eV": 1.16, "band_gap_with_spin_orbit_eV": 0.98, "magnetic_order": "ferromagnetic", "kind_of_order_is_decided_in_this_method": false}, "notes_on_the_results": {"notes": ["Both edges belong to the majority spin.", "HSE06 with spin–orbit coupling isn't set up here for magnets. The change that the coupling makes in r²SCAN+rVV10 would leave a gap of 3.04 eV, but what it does to this partly filled shell there needn't hold in HSE06.", "The remaining notes are on the crystal's structure and ground state.", "The ground state's moments on protactinium are the spins alone, without the orbital moments that spin–orbit coupling brings. The real moments on protactinium, and their order, may be quite different, or they may vanish.", "The magnetic order is undecided, since the lowest states are too close to rank with confidence.", "The gap depends on the order: in r²SCAN+rVV10 and on the same k-points, another state, with opposed spins and no net moment, has a gap that is 0.07 eV wider."]}, "run_times": {"this_property": ["HSE06 single point with band energies, 2 runs (8 atoms, 3×3×3 k-mesh, bands at 7 k-points, spin-polarised): 2.6 to 3.1 min each on 16 vCPUs (Intel Xeon).", "PBEsol+U single point, 2 runs (8 atoms, 8 k-points, spin-polarised): 9 to 19 s each on 4 vCPUs (Intel Xeon).", "PBEsol+U search for the lowest filling of the orbitals (8 atoms, 8 k-points, spin-polarised, light settings): 16 s on 4 vCPUs (Intel Xeon).", "Together these used 95 vCPU-minutes."]}}